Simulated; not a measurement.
{"formula": "Sr2Si", "space_group": "P6_3/mmc", "property": "optical response and colour of a metal", "method": {"name": "r²SCAN", "program": "dft", "known_error": "In our tests on 21 metals, its reflectance near 633 nm missed the measured one by 4 percentage points in the median, but by 19 to 28 in copper, TiN and AuAl₂, and in an earlier test by 38 in VN."}, "notes": ["The spectrum is that of independent particles, without local fields or spin–orbit coupling. The free electrons' damping isn't calculated, but taken as 0.1 eV. The transitions between bands are smeared by 0.1 eV, and their lifetimes, which would smooth peaks and dips, are left out.", "A reflectance is a flat surface's at normal incidence, and the colour is that of its mirror reflection in daylight. They and ε are means over polarisations. The film is free-standing and has that mean ε, and the sunlight is AM1.5G. The sphere is far smaller than the wavelength, and a value for a range is a mean over photon energy."], "caution": "Some of these results are doubtful; see the notes after them.", "structure": {"cell": {"a": 5.394, "c": 7.541}, "sites": [["Sr", "2a", 0, 0, 0], ["Sr", "2c", "1/3", "2/3", 0.25], ["Si", "2d", "1/3", "2/3", 0.75]], "relaxed_in": "r²SCAN", "starting_structure": "a calculated one from the Materials Project"}, "values": {"unscreened_plasma_energy_of_free_electrons_eV": null, "polarisation_of_plasmon_and_onset": "none, as they are those of the mean ε", "lowest_plasmon_eV": null, "interband_onset_eV": null, "reflectance_percent": {"450 nm": 51, "550 nm": 47, "633 nm": 47, "650 nm": 47}, "permittivity_at_633_nm": {"ε1": 9.8, "ε2": 18}, "interband_ε2": {"0.5 eV": 2.4, "0.75 eV": 2.6, "1 eV": 7.2, "1.25 eV": 11, "1.5 eV": 13, "2 eV": 18, "3 eV": 7.5, "5 eV": 7.2}, "colour_CIELAB": {"L*": 75, "a*": -1, "b*": -3, "C*": 3}, "sunlight_absorbed_by_an_opaque_piece_percent": 56, "daylight_through_a_10_nm_film_percent": 25, "width_of_hyperbolic_range_eV": 0.0, "absorption_of_a_small_sphere_in_water_um2_per_um3": {"400 to 700 nm": 18, "700 to 1350 nm": 3.1}, "mean_interband_ε2_from_800_to_2500_nm": 7.4}, "ground_state": {"method": "r²SCAN", "program": "dft", "energy_above_hull_meV_per_atom": 81, "magnetic_order": "none"}, "notes_on_the_results": {"notes": ["In this method it is a semimetal, whose few free carriers depend on how the Fermi level is smeared. Their plasma energy comes out about 0.8 eV (0.7 across c and 0.9 along c), which is too rough to count as a value, and the plasmon gets none either.", "Up to 8 eV, the mean ε₂ of the transitions between bands has local peaks of 19 at 2.4 eV and 9.1 at 3.7 eV. It is already over 1 at 0.3 eV, the lowest energy that is looked at, so no onset is given.", "Between 0.5 and 5 eV, a small sphere of it in water absorbs with its most prominent peak at 3.03 eV, where its cross-section for each volume is 40 μm² per μm³ and ε is −1.4 + 6.7i for the polarisation that absorbs most. By 5 eV that cross-section has risen further, to 77. The sphere's plasmon needs ε₁ near −3.5 and a small ε₂.", "From 3.52 eV to 3.72 eV, ε₁ is negative for one polarisation and positive for another, and that is the widest of several such stretches. But to count as hyperbolic it has to be larger in size than ε₂ in both, and no such range is 0.05 eV wide. Within that stretch it comes nearest at 3.64 eV, where ε is 2.1 + 9.4i across c and −1.1 + 7.5i along c.", "The remaining notes are on the crystal's structure and ground state.", "The crystal lies 81 meV per atom above another structure of this formula, a measured one (COD 1520913) in space group Pnma."]}, "run_times": {"this_property": ["r²SCAN single point with independent-particle optics (6 atoms, 384 k-points, 97 bands, k·p interpolation between the k-points): 20 s on 4 vCPUs (AMD EPYC)."]}}